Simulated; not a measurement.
{"formula": "TlAu(IO3)4", "space_group": "C2", "property": "refractive index and optical absorption", "method": {"name": "r²SCAN by independent particles, moved to HSE06's gap, without excitons, local fields, phonons or spin–orbit coupling", "program": "dft", "known_error": "In our tests on 54 crystals with direct gaps over 1.2 eV, it missed the refractive index measured below the gap by 3% on average, while Abbe numbers were about a quarter too high, and absorption near the edge was often only half the measured."}, "notes": ["The onsets share the error of HSE06's gap. In our tests on 150 semiconductors to which it gave 1 to 4 eV, HSE06 missed the measured gap by 0.3 eV on average, and was up to about 1 eV too narrow in ionic ones.", "In our tests on five halides of Tl or Pb, HSE06's gap with the coupling was 0.4 to 1.0 eV narrower than the measured one.", "Coordinates of k are in the reciprocal axes of the conventional cell.", "The remaining notes are on the crystal's structure and ground state.", "In our tests on compounds of Rh, Ir, Pd, Pt or Au with oxygen or a halogen, the gap in r²SCAN was typically 30 to 50% narrower than HSE06's, which may itself be too wide."], "caution": "Some of these results are doubtful; see the notes after them.", "structure": {"cell": {"a": 13.696, "b": 5.499, "c": 8.434, "beta": 109.26}, "sites": [["Tl", "2a", 0, -0.0046, 0], ["Au", "2b", 0, 0.1844, 0.5], ["I", "4c", 0.1525, 0.4906, 0.3427], ["I", "4c", 0.1794, 0.4434, 0.8323], ["O", "4c", 0.0271, 0.5733, 0.2014], ["O", "4c", 0.1028, 0.1651, 0.7291], ["O", "4c", 0.1159, 0.1808, 0.406], ["O", "4c", 0.153, 0.6536, 0.5283], ["O", "4c", 0.201, 0.8526, 0.1956], ["O", "4c", 0.2007, 0.3199, 0.0394]], "relaxed_in": "r²SCAN", "starting_structure": "a guess, made by putting other elements into another crystal's structure, and relaxing or resizing it with learned potentials"}, "values": {"refractive_index_at_long_wavelengths": 2.1, "electronic_permittivity": 4.41, "refractive_index_at_589_nm": 2.18, "refractive_index_at_589_nm_by_polarisation": {"along b": 2.05, "at 7° from a": 2.19, "nearly perpendicular to the ab plane": 2.28}, "birefringence_at_long_wavelengths": 0.201, "birefringence_at_589_nm": 0.231, "abbe_number": 19, "onset_of_direct_absorption_at_1_per_μm_eV": 3.37, "onset_above_band_gap_eV": 0.21, "onset_of_direct_absorption_at_10_per_μm_eV": 3.85, "direct_absorption_at_589_nm_per_μm": 0, "efficiency_of_an_ideal_solar_cell_0.5_μm_thick_by_direct_absorption_percent": 1.7}, "ground_state": {"method": "r²SCAN", "program": "dft", "energy_above_hull_meV_per_atom": 0, "magnetic_order": "none"}, "notes_on_the_results": {"notes": ["Every transition is moved up by 0.95 eV, which makes the least direct gap 3.20 eV, as in HSE06. The band gap in HSE06 is 3.16 eV, and without phonons nothing is absorbed between the two.", "The transition across r²SCAN's least direct gap, at the zone-boundary point k = (1, 0, 0), is forbidden or nearly so: its Kane energy 2|p|²/m is under 0.01 eV. The first transition at that point whose mean Kane energy is 1 eV or more lies 2.07 eV higher.", "Some polarisation reaches 1 per μm at 3.30 eV, and at 3.51 eV all of them do, a spread of 0.21 eV. The first polarisation lies nearly perpendicular to the bc plane and the last at 5° from c, 81° apart.", "Up to 10 eV, the mean ε₂, smoothed by 0.1 eV, has peaks of 1.4 at 4.0 eV, 5.5 at 5.4 eV and 5.4 at 6.7 eV.", "Sunlight (AM1.5G) offers 1.2 mA/cm² above the band gap of 3.16 eV, of which a film 500 nm thick on a mirror, with no reflection at its front, absorbs 0.6. With only the radiative loss of a perfect absorber with that gap, a film's efficiency would be 1.7%.", "Local fields, which are strong in a molecule or a molecular ion, would lower the index most along its bonds, and can halve the birefringence. If p, d or f levels of Tl, Au and I form a band edge, spin–orbit coupling mixes them, which can brighten a weak or forbidden transition, though not one that parity forbids, and can shrink the spread between polarisations.", "Spin–orbit coupling, which is left out, widens the least direct gap by 0.06 eV, and may move the onsets by as much."]}, "run_times": {"this_property": ["HSE06 single point with band energies (18 atoms, 36 k-points, bands at 3 k-points): 39 s on 16 vCPUs (Intel Xeon).", "r²SCAN single point with independent-particle optics (18 atoms, 50 k-points, 147 bands, k·p interpolation between the k-points): 2.7 min on 4 vCPUs (Intel Xeon).", "r²SCAN single point with independent-particle optics (18 atoms, 50 k-points, 1 k-point for the optics, 28 empty bands): 77 s on 4 vCPUs (Intel Xeon).", "Together these used 26 vCPU-minutes."]}}